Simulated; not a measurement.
{"formula": "Ga4SnS7", "space_group": "Pc", "property": "an insulator's quasiparticle gap, with spin–orbit coupling", "method": {"name": "G₀W₀ with spin–orbit coupling, starting from the crystal as relaxed in r²SCAN", "program": "dft", "run_in": "G₀W₀ with spin–orbit coupling", "as_run": ["G₀W₀ from r²SCAN, by the DFT code, on the structure that r²SCAN relaxed in the DFT code, with the screening's full dependence on frequency and without phonons. Each band edge is then moved as spin–orbit coupling moves it in r²SCAN."], "by_quantity": ["band gap, least direct gap: G₀W₀ from r²SCAN, plus r²SCAN's shift by spin–orbit coupling"], "in_general": "One step of many-body perturbation theory corrects the band edges, usually r²SCAN's. With elements beyond Ni, each then moves as spin–orbit coupling moves it in r²SCAN. Excitons and phonons are left out. On 23 heavy-atom crystals it missed measured gaps by 0.2 eV on average and 0.9 at worst, mostly too wide. Beyond those, CsF's was 0.8 too narrow. Copper's filled d levels make gaps about 1 eV too narrow, probably partly because our basis is incomplete. The DFT code calculates the quasiparticle levels, and r²SCAN's with and without the coupling. Our own scripts extrapolate the first in plane waves and k-points, interpolate them onto the crystal's denser bands, and add the coupling's effect.", "caveats": ["No parameter was fitted to measurement, but r²SCAN is G₀W₀'s usual start here because it came nearest to measured gaps in tests, which may have included this crystal."]}, "notes": ["G₀W₀ from r²SCAN, by the DFT code, on the structure that r²SCAN relaxed in the DFT code, with the screening's full dependence on frequency and without phonons. Each band edge is then moved as spin–orbit coupling moves it in r²SCAN."], "caution": "Some of these results are doubtful; see the notes after them.", "structure": {"cell": {"a": 7.31, "b": 6.42, "c": 12.515, "beta": 106.36}, "sites": [["Ga", "2a", 0, 0.0605, 0], ["Ga", "2a", 0.2491, 0.4251, 0.508], ["Ga", "2a", 0.3703, 0.2469, 0.2424], ["Ga", "2a", 0.5044, 0.0726, 0.0022], ["Sn", "2a", 0.8489, 0.3677, 0.1984], ["S", "2a", 0.0916, 0.0642, 0.1915], ["S", "2a", 0.2163, 0.2435, 0.9294], ["S", "2a", 0.3629, 0.4198, 0.6924], ["S", "2a", 0.4771, 0.2628, 0.4367], ["S", "2a", 0.6029, 0.0608, 0.1935], ["S", "2a", 0.7325, 0.2586, 0.9565], ["S", "2a", 0.9626, 0.2702, 0.4358]], "relaxed_in": "r²SCAN", "starting_structure": "a measured one from the Crystallography Open Database"}, "values": {"band_gap_by_G₀W₀_plus_r²SCAN's_shift_by_spin–orbit_coupling_in_eV": 3.74, "least_direct_gap_by_G₀W₀_plus_r²SCAN's_shift_by_spin–orbit_coupling_in_eV": 3.94, "excess_of_the_least_direct_gap_over_the_band_gap_by_G₀W₀_plus_r²SCAN's_shift_by_spin–orbit_coupling_in_eV": 0.2}, "notes_on_the_results": {"notes": ["Band gap in G₀W₀, with spin–orbit coupling: 3.74 eV, indirect, from the zone-boundary point k = (0.5, 0, 0) to Γ. The least direct gap is 3.94 eV, at Γ. Here k is in the reciprocal axes of the conventional cell. Without the coupling the band gap is 3.75 eV. The steps and the error that follow are of that gap.", "In r²SCAN, G₀W₀'s two edge states lie 2.70 eV apart. With bare exact exchange in place of r²SCAN's exchange and correlation they would lie 9.0 eV apart, so screening takes back 5.3 eV. The quasiparticles' weights Z are 0.77 at the top and 0.80 at the bottom.", "Convergence: 12 k-points, with the screening and the empty bands cut off at 100 eV, give an unconverged 3.74 eV. Extrapolating the mesh, from 4 and 12 points, changes that by 0.00 eV. Extrapolating the basis, by runs with harder PAW files and cutoffs of up to 260 eV on a coarser mesh, and by a remainder that is fitted to higher cutoffs in small cells, changes it by 0.00 eV. An edge lies between the mesh's points, where the correction is interpolated. The numerical error is about ±0.06 eV, mostly from the basis."], "on_the_method": {"caveats": ["An edge lies between the mesh's points, where the correction is interpolated. The numerical error is about ±0.06 eV, mostly from the basis."], "uncertainty_of_the_calculation": {"band gap": "0.06 eV"}}}, "run_times": {"this_calculation": ["G₀W₀@r²SCAN quasiparticle energies with their ground state, 2 runs (24 atoms): 33 s (4 k-points, 1,388 bands, 100 eV screening cutoff) and 53 s (2 k-points, 2,860 bands, 165 eV screening cutoff) on 16 vCPUs (AMD EPYC).", "G₀W₀@r²SCAN quasiparticle energies with their ground state, 2 runs (24 atoms): 34 s (12 k-points, 1,388 bands, 100 eV screening cutoff) and 77 s (2 k-points, 5,512 bands, 260 eV screening cutoff) on 60 vCPUs (AMD EPYC).", "G₀W₀@r²SCAN quasiparticle energies with their ground state, 2 runs (24 atoms, 2 k-points): 30 s (1,388 bands, 100 eV screening cutoff) and 73 s (1,525 bands, 105 eV screening cutoff) on 4 vCPUs (AMD EPYC).", "r²SCAN single point with band energies (24 atoms, 24 k-points, bands at 4 k-points): 16 s on 4 vCPUs (AMD EPYC).", "r²SCAN+SOC single point with band energies (24 atoms, 24 k-points, with a search for the band edges over many further k-points): 36 s on 16 vCPUs (AMD EPYC).", "Together these used 2.5 vCPU-hours."]}}